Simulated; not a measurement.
{"formula": "Nd3Ni13B2", "space_group": "P6/mmm", "property": "relaxed structure and ground state", "method": {"name": "PBE", "program": "our DFT code", "in_general": "The crystal is relaxed with density functional theory in our DFT code, a plane-wave PAW code, using PBE, a GGA functional, with spin. DFT starts from a learned potential's guess (PET-MAD or PET-OMat) where that lies near the starting structure, and from the starting structure too where the guess goes far. A few collinear magnetic orders are tried wherever a moment survives, and the relaxation keeps the starting symmetry unless such an order lowers it. All this is at 0 K, for perfectly ordered crystals, without zero-point energy, spin–orbit coupling, a Hubbard U or long-range dispersion forces.", "caveats": ["Holding 4f in the core can leave false steps in formation energy against La and Lu, which keep it in the valence. We haven't measured them in PBE. A frozen 4f shell overstates the lanthanides' contraction. In our r²SCAN tests against measured cells, insulators' volumes were typically 2% too large with Pr or Nd and 1 to 2% too small with Dy to Tm, against 0.5% too large with Y, La or Lu.", "Our PAW files hold the 4f electrons of Nd in the core, as those of a trivalent ion, so its 4f moments and levels are left out unless a method treats that shell by name."]}, "notes": ["Nd is calculated as trivalent, with its 4f electrons held in the core, so their moment and levels are left out. Its PAW file is pslibrary's, regenerated by Quantum ESPRESSO 7.5's atomic code with an added f projector that was set by agreement with VASP.", "Holding 4f in the core can leave false steps in formation energy against La and Lu, which keep it in the valence. We haven't measured them in PBE. A frozen 4f shell overstates the lanthanides' contraction. In our r²SCAN tests against measured cells, insulators' volumes were typically 2% too large with Pr or Nd and 1 to 2% too small with Dy to Tm, against 0.5% too large with Y, La or Lu."], "structure": {"cell": {"a": 5.039, "c": 10.946}, "sites": [["Nd", "1a", 0, 0, 0], ["Nd", "2e", 0, 0, 0.3282], ["Ni", "3g", 0.5, 0, 0.5], ["Ni", "4h", "1/3", "2/3", 0.319], ["Ni", "6i", 0.5, 0, 0.1323], ["B", "2c", "1/3", "2/3", 0]], "relaxed_in": "PBE", "starting_structure": "a measured one from the Crystallography Open Database", "before_relaxation": {"space_group": "P6/mmm", "cell": {"a": 5.005, "c": 10.904}, "sites": [["Nd", "1a", 0, 0, 0], ["Nd", "2e", 0, 0, 0.328], ["Ni", "3g", 0.5, 0, 0.5], ["Ni", "4h", "1/3", "2/3", 0.323], ["Ni", "6i", 0.5, 0, 0.134], ["B", "2c", "1/3", "2/3", 0]]}}, "values": {"volume_Å3_per_atom": 13.37, "density_g_per_cm3": 8.4, "formation_energy_eV_per_atom": -0.367, "band_gap_eV": 0.0, "magnetic_order_without_4f_moments": "antiferromagnetic", "net_spin_moment_without_4f_moments_μB_per_formula_unit": 0.0, "largest_atomic_spin_moment_without_4f_moments_μB": 0.3}, "measured": ["Measured at an unlisted temperature: a = 5.005 Å and c = 10.904 Å (Dopovidi Akademii Nauk Ukrains'koi RSR, Seriya A: Fiziko-Matematichni Ta Tekhnichni Nauki 43, 87, 1981; COD 1510785). The relaxed volume is 1.8% larger. In the measured cell, the relaxed fractional coordinates put every atom within 0.05 Å of its measured place."], "notes_on_the_results": {"notes": ["Relaxed Nd₃Ni₁₃B₂: space group P6/mmm, 18 atoms in the primitive cell, 13.37 Å³ per atom, 8.40 g/cm³", "Neighbours: Nd1 has 12 Ni at 2.91 Å, 6 B at 2.91 Å and 2 Nd at 3.59 Å. Nd2 has 18 Ni (6 at 2.91, 6 at 3.14 and 6 at 3.31 Å) and 2 Nd at 3.59 and 3.76 Å. Ni1 has 8 Ni (4 at 2.46 and 4 at 2.52 Å) and 4 Nd at 3.14 Å [icosahedron]. Ni2 has 9 Ni (3 at 2.46, 3 at 2.51 and 3 at 2.91 Å) and 3 Nd at 2.91 Å. Ni3 has 2 B at 2.05 Å (90° apart), 6 Ni (2 at 2.51 and 4 at 2.52 Å) and 4 Nd (2 at 2.91 and 2 at 3.31 Å) [1 more Ni at 2.90 Å]. B has 6 Ni at 2.05 Å and 3 Nd at 2.91 Å [BNi₆Nd₃ tricapped trigonal prism].", "Formation energy: −0.367 eV per atom, from double hcp Nd (space group P6_3/mmc), ferromagnetic fcc Ni (space group Fm-3m) and α-rhombohedral B (space group R-3m).", "Magnetism: undecided, since the lowest states are too close to rank with confidence. One has a net moment of 1.4 μB per formula unit, and the results here are for another, which is antiferromagnetic, with no net moment. Spins are parallel out to 6.67 Å, and opposed in all of the Ni2–Ni2 pairs at 6.98 Å and in none at 7.04 Å. The spins form (001) layers 2.0 to 7.0 Å apart, three up and three down. The moments within atomic spheres, whose radii are about 0.4 of each atom's shortest bond and so grow with it, are Ni1 ±0.30, Ni2 ±0.18, Ni3 ±0.04 μB. DFT often gives a metal weak moments that the real one lacks, so these may not be real. Nd's 4f moment is left out, since its 4f electrons are held in the core.", "This is the lowest state found from 20 collinear starts. On the structure relaxed from parallel spins, rougher runs with fewer k-points give the states these energies in meV per magnetic atom, by the share of Ni2–Ni2 pairs that are opposed: this order (all at 6.98 Å), −0.2; parallel, 0; no moments, +3.7. With the full k-points, and relaxed only where that promised a gain, this state lies 0.4 meV per magnetic atom below parallel spins. Relaxing this order promised next to no gain, so its structure is the one to which the parallel start relaxed. The atoms that count as magnetic here are 54% of the Ni.", "Band gap (PBE): none, so it is a metal. The density of states at the Fermi level, averaged over about 0.1 eV, is 0.71 per eV per atom."]}, "run_times": {"this_calculation": ["The learned potential PET-OMat, first guess at the structure, which DFT may not use (18 atoms): 7 s on 4 vCPUs (AMD EPYC).", "Our DFT code, PBE single point, 11 runs (18 atoms): from 10 s (196 k-points, light settings) to 1.7 min (196 k-points, spin-polarised, light settings) on 4 vCPUs (AMD EPYC), summing to 9.0 min.", "Our DFT code, PBE single point, 14 runs (spin-polarised): from 16 s (36 atoms, 98 k-points, light settings) to 5.5 min (36 atoms, 96 k-points, light settings) on 16 vCPUs, summing to 16 min.", "Our DFT code, PBE relaxation (18 atoms, 256 k-points, spin-polarised, 7 steps): 97 s on 16 vCPUs (AMD EPYC).", "Our DFT code, PBE single point with band energies (36 atoms, 300 k-points, bands at 66 k-points, spin-polarised): 3.0 min on 16 vCPUs (Intel Xeon).", "Together these used 6.0 vCPU-hours."]}}